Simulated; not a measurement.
{"formula": "Ca3GaP3", "space_group": "Cmce", "property": "spin–orbit splittings at the band edges", "method": {"name": "r²SCAN with spin–orbit coupling", "program": "dft", "known_error": "In our tests on 11 semiconductors with no atom heavier than tellurium, r²SCAN's split-off energies were typically 5% under the measured ones (in Carrier and Wei, arXiv:cond-mat/0403409), while its gaps are usually too narrow, and its spin splittings have had only one test against measurement (Sakano et al., arXiv:1205.3005)."}, "notes": ["The bands, and so the gap, were made self-consistent with spin–orbit coupling, with no atom moved.", "The crystal has an inversion, which with time reversal keeps every level twofold, so no band's spins are split."], "caution": "Some of these results are doubtful; see the notes after them.", "structure": {"cell": {"a": 18.011, "b": 6.143, "c": 11.799}, "sites": [["Ca", "8f", 0, 0.1787, 0.1479], ["Ca", "16g", 0.178, 0.189, 0.8689], ["Ga", "8d", 0.412, 0, 0], ["P", "8f", 0, 0.2123, 0.3931], ["P", "16g", 0.1608, 0.2172, 0.6227]], "relaxed_in": "r²SCAN", "starting_structure": "a guess, made by putting other elements into another crystal's structure, and relaxing or resizing it with learned potentials"}, "values": {"r²SCAN_gap_without_the_coupling_eV": 0.94, "r²SCAN_gap_with_the_coupling_eV": 0.93, "valence_top_at": "Γ", "conduction_bottom_at": "Γ", "valence_spin_splitting_meV": 0, "valence_spin_splitting_coefficient_α_eV_Å": 0, "conduction_spin_splitting_meV": 0, "conduction_spin_splitting_coefficient_α_eV_Å": 0}, "ground_state": {"method": "r²SCAN", "program": "dft", "energy_above_hull_meV_per_atom": 16, "magnetic_order": "none"}, "notes_on_the_results": {"notes": ["Without the coupling, the valence edge at Γ has three levels within 95 meV. With it, the second pair of levels there lies 64 meV lower than the first, and the third 114 meV lower. The closest fit to one threefold level has a split-off energy of 54 meV. That doesn't count as a value, since without the coupling another level lies only 279 meV beyond them, and may be among those pairs.", "Without the coupling, the conduction edge isn't a threefold level that lies clear of the other bands, so it gets no split-off energy.", "The remaining notes are on the crystal's structure and ground state.", "The crystal lies 16 meV per atom above another structure of this formula, one built by analogy with a form of Ca₃InP₃, in space group Pnma.", "At its size, the gap in r²SCAN is typically 20 to 40% too narrow, by our tests, and can be under half the real one."]}, "run_times": {"this_property": ["r²SCAN+SOC single point with band energies (28 atoms, 45 k-points, with a search for the band edges over many further k-points): 48 s on 16 vCPUs (AMD EPYC)."]}}